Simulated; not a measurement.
{"formula": "Ba4Ta2O9", "space_group": "P-3c1", "property": "effective masses", "method": {"name": "r²SCAN without spin–orbit coupling or phonons, as the bare bands' conductivity masses, averaged over each edge's carriers at 300 K", "program": "The DFT code and BoltzTraP2 26.3.1", "known_error": "We have no test on bands as narrow as its holes', whose masses depend strongly on the functional, and whose real carriers often hop as small polarons, while in our tests the electrons' masses of 12 semiconductors were 8% off HSE06's."}, "notes": ["A carrier's mass is the harmonic mean over directions.", "The distance to the next band is the least at one k-point, among the states within 0.1 eV of the edge.", "Values are capped at 50 mₑ. A heavier mass is only rough, and the interpolation's noise can make it far too light.", "The remaining notes are on the crystal's structure and ground state.", "In a wide-gap oxide of Ti, V, Nb, Ta, Mo or W, the gap in r²SCAN is typically 0 to 15% below the measured edge of absorption, by our tests."], "caution": "The crystal's structure or ground state is in some doubt; see the notes after the results.", "structure": {"cell": {"a": 6.198, "c": 15.593}, "sites": [["Ba", "4d", "1/3", "2/3", 0.0323], ["Ba", "4d", "1/3", "2/3", 0.2931], ["Ta", "4c", 0, 0, 0.1512], ["O", "6f", 0.2351, 0, 0.25], ["O", "12g", 0.0426, 0.2967, 0.9038]], "relaxed_in": "r²SCAN", "starting_structure": "a calculated one from the Materials Project"}, "values": {"electron_mass_mₑ": 1.4, "electron_masses_by_direction_mₑ": {"in the ab plane": 4.4, "along c": 0.59}, "electron_density_of_states_mass_mₑ": 2.3, "effective_density_of_conduction_states_at_300_K_per_cm3": 8.7e+19, "conduction_bottom_at": "Γ", "distance_to_the_next_conduction_band_eV": 0.0, "hole_mass_mₑ": 7.3, "hole_masses_by_direction_mₑ": {"in the ab plane": 5.0, "along c": "over 50"}, "hole_density_of_states_mass_mₑ": 11, "effective_density_of_valence_states_at_300_K_per_cm3": 9.7e+20, "valence_top_at": "M", "distance_to_the_next_valence_band_eV": 0.0}, "ground_state": {"method": "r²SCAN", "program": "dft", "energy_above_hull_meV_per_atom": 85, "magnetic_order": "none"}, "notes_on_the_results": {"notes": ["Holes, whose edge lies at M: 5.04 mₑ in the ab plane and 85 along c, with a harmonic mean of 7.34. Their density-of-states mass, with all bands and valleys, is 11.4 mₑ. At the edge's own wavevector, the next band lies 0.02 eV lower. Among the states within 0.1 eV of the edge, that vertical distance falls to zero.", "The remaining notes are on the crystal's structure and ground state.", "The crystal lies 85 meV per atom above another structure of this formula, one from the Materials Project in space group P6_3/m."]}, "run_times": {"this_property": ["r²SCAN single point with band energies, 6 runs (30 atoms, 36 k-points): from 12 s (bands at 19 k-points) to 78 s (bands at 320 k-points) on 16 vCPUs, summing to 5.5 min.", "BoltzTraP2, band interpolation and Boltzmann transport (30 atoms, 12 bands, 534 irreducible k-points): 11 s on 4 vCPUs (Intel Xeon).", "Together these used 88 vCPU-minutes."]}}